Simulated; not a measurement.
{"formula": "Al2O3", "space_group": "R-3c", "property": "a dopant's or impurity's charge states, levels and formation energy", "of": {"defect": "interstitial C"}, "series": ["Guests between the atoms in Al2O3 (R-3c)", "C between the atoms in different crystals"], "results": {"r²SCAN": {"method": {"name": "r²SCAN supercell at one k-point, searched from several starting structures in PBEsol, with more supplied afterwards, corrected for its size, and set against HSE06's band edges, with the energies of the states that are stable or nearly so from a larger supercell of 190 atoms", "program": "VASP 6.6.1 for the supercells and the alignment of the band edges, and our DFT code for the host's permittivities, gap in HSE06 and competing phases, with our own scripts for the search, the relaxations and the size correction", "known_error": "As it's run here, against 10 measured levels of interstitials (all in Si or Ge), this method was 0.08 eV off on average, or 7% of the gap (18% at worst), where guessing mid-gap is 27% off. Any that it didn't find in the gap (2) count as at its edge. That passed our mark. The tests of the method as it's run here weren't blind: the calculation, and our rules for which values count, were refined after results on those cases had been seen, though nothing was fitted to them. Formation energies were checked only for 8 interstitial 3d metals in Si, and were 0.43 eV (16%) from measured ones on average, and mostly too low.", "formation_energies": "They are VASP's, all lowered by 0.12 eV, which is our DFT code's difference from it on single points at a charge of +2, each with its own elements. That is because VASP's PAW files here are lighter. At a charge of +4 the shifted energy still lies about 0.17 eV above our DFT code's."}, "values": {"host_band_gap_in_HSE06_eV": 8.11, "stable_charges": [4, 2, 0, -1, -2, -4], "further_charges_may_be_stable": true, "transition_levels": [{"charges": "+4/+2", "above_valence_band_eV": 3.28, "below_conduction_band_eV": 4.83}, {"charges": "+2/0", "above_valence_band_eV": 4.56, "below_conduction_band_eV": 3.55}, {"charges": "0/-1", "above_valence_band_eV": 4.88, "below_conduction_band_eV": 3.23}, {"charges": "-1/-2", "above_valence_band_eV": 5.61, "below_conduction_band_eV": 2.5}, {"charges": "-2/-4", "above_valence_band_eV": 6.24, "below_conduction_band_eV": 1.87}], "formation_energy_with_fermi_level_at_valence_band_top_eV": {"+4": -6.43, "+3": -2.88, "+2": 0.13, "+1": 5.18, "0": 9.26, "-1": 14.14, "-2": 19.74, "-3": 26.17, "-4": 32.23}, "formation_energy_with_fermi_level_in_mid_gap_eV": 8.24, "growth_for_these_energies": {"favours_the_defect": "most", "chemical_potentials_from_elements_at_0_K_eV": {"C": 0.0}, "in_equilibrium_with": ["elemental C"]}, "unpaired_electrons": {"+4": 0, "+2": 0, "0": 0, "-1": 1, "-2": 0, "-4": 0}, "capture_of_a_carrier": {"charge_before": 0, "captures": "hole", "zero_phonon_line_eV": 4.08, "relaxation_energy_eV": 1.61, "mean_phonon_energy_meV": 93, "huang_rhys_factor": null, "classical_barrier_to_nonradiative_capture_eV": 0.95, "emission_peak_if_radiative_eV": 2.47, "emission_width_at_300_K_eV": 0.94}}, "bader_charges": {"method": "Bader's partition of r²SCAN's density in our DFT code, on VASP's structures and spins, in units of e. They are usually much smaller than formal charges.", "by_the_cell's_charge": {"+4": {"guest": 2.35, "nearest_neighbours": [{"element": "O", "count": 3, "mean_charge": -1.39, "in_the_perfect_crystal": -1.73}]}, "+2": {"guest": 0.81, "nearest_neighbours": [{"element": "O", "count": 3, "mean_charge": -1.44, "in_the_perfect_crystal": -1.73}]}, "0": {"guest": -0.41, "nearest_neighbours": [{"element": "O", "count": 1, "mean_charge": -1.4, "in_the_perfect_crystal": -1.73}]}, "−1": {"guest": -1.22, "nearest_neighbours": [{"element": "O", "count": 1, "mean_charge": -1.31, "in_the_perfect_crystal": -1.73}]}, "−2": {"guest": -1.86, "nearest_neighbours": [{"element": "O", "count": 1, "mean_charge": -1.4, "in_the_perfect_crystal": -1.73}]}, "−4": {"guest": -3.06, "nearest_neighbours": [{"element": "Al", "count": 4, "mean_charge": 2.54, "in_the_perfect_crystal": 2.6}]}}}, "second_code": {"method": "Our DFT code repeated the stable states in r²SCAN as single points on VASP's structures and spins, with its own PAW files and its own energies of the elements. It then searched each for a lower electronic state, with the spin free and the atoms held. The structures, the band edges, any change in a larger supercell and any hydrogen-like estimate are taken from the first calculation, so those aren't checked.", "levels_above_valence_band": {"(+4/+2)": {"VASP_eV": 3.28, "dft_eV": 3.37, "difference_as_percent_of_the_gap": 1.1}, "(+2/0)": {"VASP_eV": 4.56, "dft_eV": 4.59, "difference_as_percent_of_the_gap": 0.4}, "(0/−1)": {"VASP_eV": 4.88, "dft_eV": 4.91, "difference_as_percent_of_the_gap": 0.4}, "(−1/−2)": {"VASP_eV": 5.61, "dft_eV": 5.58, "difference_as_percent_of_the_gap": -0.3}, "(−2/−4)": {"VASP_eV": 6.24, "dft_eV": 6.19, "difference_as_percent_of_the_gap": -0.6}}, "formation_energy_from_the_elements_in_mid_gap": {"VASP_eV": 8.36, "dft_eV": 8.24, "difference_as_percent": -1.4}, "search_by_charge": {"+4": "It found no state more than 0.05 eV lower.", "+2": "It found no state more than 0.05 eV lower.", "0": "It found no state more than 0.05 eV lower.", "−1": "It found no state more than 0.05 eV lower.", "−2": "It found no state more than 0.05 eV lower.", "−4": "It found no state more than 0.05 eV lower."}}, "g0w0": {"method": "Our DFT code ran G₀W₀ from r²SCAN, without spin–orbit coupling, on the host's own cell, with a k-mesh of 3×3×3, and on the defect's closed shells, with the supercell's 80 sites and one k-point. A closed shell's quasiparticle gives the level with the atoms held, and our own code corrects that for the cell's size, taking its charge as a point. VASP's energy of the relaxation that follows is added where an electron leaves, and subtracted where one arrives. A level that takes several electrons at once is the mean of its steps. These levels weren't converged in the cell's size or checked against measurements, and a d or f level can depend strongly on the functional from which G₀W₀ starts.", "host's_gap_eV": 9.68, "levels": {"(+4/+2)": {"r²SCAN's_level_as_percent_of_HSE06's_gap": 40, "G₀W₀'s_level_above_its_valence_band_eV": 3.87, "as_percent_of_its_gap": 40, "steps": [{"from_charge": 4, "to_charge": 3, "G₀W₀'s_level_with_the_atoms_held_eV": 6.27, "r²SCAN's_relaxation_energy_eV": 2.08, "change_in_a_larger_supercell_eV": 0.2}, {"from_charge": 2, "to_charge": 3, "G₀W₀'s_level_with_the_atoms_held_eV": 0.62, "r²SCAN's_relaxation_energy_eV": 2.72, "change_in_a_larger_supercell_eV": 0.01}]}, "(+2/0)": {"r²SCAN's_level_as_percent_of_HSE06's_gap": 56, "G₀W₀'s_level_above_its_valence_band_eV": 5.39, "as_percent_of_its_gap": 56, "steps": [{"from_charge": 2, "to_charge": 1, "G₀W₀'s_level_with_the_atoms_held_eV": 9.45, "r²SCAN's_relaxation_energy_eV": 3.49, "change_in_a_larger_supercell_eV": 0.13}, {"from_charge": 0, "to_charge": 1, "G₀W₀'s_level_with_the_atoms_held_eV": 3.07, "r²SCAN's_relaxation_energy_eV": 1.61, "change_in_a_larger_supercell_eV": 0.01}]}, "(0/−1)": {"r²SCAN's_level_as_percent_of_HSE06's_gap": 60, "G₀W₀'s_level_above_its_valence_band_eV": 5.63, "as_percent_of_its_gap": 58, "steps": [{"from_charge": 0, "to_charge": -1, "G₀W₀'s_level_with_the_atoms_held_eV": 7.3, "r²SCAN's_relaxation_energy_eV": 1.62, "change_in_a_larger_supercell_eV": -0.06}]}, "(−1/−2)": {"r²SCAN's_level_as_percent_of_HSE06's_gap": 69, "G₀W₀'s_level_above_its_valence_band_eV": 6.24, "as_percent_of_its_gap": 64, "steps": [{"from_charge": -2, "to_charge": -1, "G₀W₀'s_level_with_the_atoms_held_eV": 4.73, "r²SCAN's_relaxation_energy_eV": 1.56, "change_in_a_larger_supercell_eV": -0.05}]}}}}, "HSE06": {"method": {"name": "HSE06 supercell at one k-point, with the atoms relaxed from where r²SCAN left them after a search in PBEsol, and also from where the other hybrid did, and from the structures that were supplied afterwards, and corrected for its size, with r²SCAN's changes of energy in a larger supercell of 190 atoms", "program": "Our DFT code, after the semilocal runs in VASP 6.6.1, with our own scripts for the search, the relaxations and the size correction", "known_error": "As it's run here, against 9 measured levels of interstitials (all in Si or Ge), this method was 0.13 eV off on average, or 12% of the gap (28% at worst), where guessing mid-gap is 26% off. Any that it didn't find in the gap (2) count as at its edge. That missed our pass mark, since it lacked over a fifth of the levels. It gave no value for 1 more. The tests of the method as it's run here weren't blind: the calculation, and our rules for which values count, were refined after results on those cases had been seen, though nothing was fitted to them."}, "values": {"host_band_gap_eV": 8.12, "stable_charges": [4, 2, 0, -1, -2, -4], "further_charges_may_be_stable": true, "transition_levels": [{"charges": "+4/+2", "above_valence_band_eV": 3.32, "below_conduction_band_eV": 4.8}, {"charges": "+2/0", "above_valence_band_eV": 4.62, "below_conduction_band_eV": 3.5}, {"charges": "0/-1", "above_valence_band_eV": 4.87, "below_conduction_band_eV": 3.25}, {"charges": "-1/-2", "above_valence_band_eV": 5.43, "below_conduction_band_eV": 2.69}, {"charges": "-2/-4", "above_valence_band_eV": 6.15, "below_conduction_band_eV": 1.97}]}}, "DD-RSH-CAM": {"method": {"name": "DD-RSH-CAM supercell at one k-point, with the atoms relaxed from where r²SCAN left them after a search in PBEsol, and also from where the other hybrid did, and from the structures that were supplied afterwards, and corrected for its size, with r²SCAN's changes of energy in a larger supercell of 190 atoms", "program": "Our DFT code, after the semilocal runs in VASP 6.6.1, with our own scripts for the search, the relaxations and the size correction", "known_error": "As it's run here, against 9 measured levels of interstitials (all in Si or Ge), this method was 0.23 eV off on average, or 20% of the gap (54% at worst), and mostly too high, where guessing mid-gap is 26% off. Any that it didn't find in the gap (2) count as at its edge. That missed our pass mark, since it lacked over a fifth of the levels. It gave no value for 1 more. The tests of the method as it's run here weren't blind: the calculation, and our rules for which values count, were refined after results on those cases had been seen, though nothing was fitted to them."}, "values": {"host_band_gap_eV": 9.99, "stable_charges": [4, 2, 0, -1, -2, -4], "further_charges_may_be_stable": true, "transition_levels": [{"charges": "+4/+2", "above_valence_band_eV": 4.68, "below_conduction_band_eV": 5.31}, {"charges": "+2/0", "above_valence_band_eV": 5.98, "below_conduction_band_eV": 4.01}, {"charges": "0/-1", "above_valence_band_eV": 6.21, "below_conduction_band_eV": 3.78}, {"charges": "-1/-2", "above_valence_band_eV": 6.78, "below_conduction_band_eV": 3.21}, {"charges": "-2/-4", "above_valence_band_eV": 7.42, "below_conduction_band_eV": 2.57}]}}}, "agreement": "The functionals r²SCAN, HSE06 and DD-RSH-CAM agree that this defect can turn positive (a donor level) or negative (an acceptor level), and that it is stable at a charge of +4, +2, 0, −1, −2 and −4. A level counts here however deep it is, and needn't dope the crystal. Further charges may be stable in each. Of the levels that can be compared, (+4/+2) differs most: r²SCAN, HSE06 and DD-RSH-CAM put it 40%, 41% and 47% of the way up their gaps, and differ by 7% of the gap. These results aren't independent: they share the structures that were supplied, the hybrids otherwise start from r²SCAN's structures and spins, or from each other's, and try no other charge, and r²SCAN takes HSE06's band edges.", "formation_energy_from_the_elements_in_mid_gap": {"about": "The guest comes from its element at 0 K, and any atom that it replaces returns to its own, so no compound limits their chemical potentials. The Fermi level is in the middle of HSE06's gap, and each method has its own lowest charge there. The elements have r²SCAN's structures and magnetic orders in each method, but for weak moments and moves worth under 0.05 eV, and any change that r²SCAN found in a larger supercell is added in each. Unless it's noted otherwise, the r²SCAN and rev-vdW-DF2 values are VASP's, shifted by our DFT code's difference from it on single points in r²SCAN. The HSE06 value comes from the same code and supercells as its levels, with no dispersion forces. The rev-vdW-DF2 value comes from single points in VASP on r²SCAN's structures and spins, at each charge within 0.5 eV of the lowest in r²SCAN. HSE06's and rev-vdW-DF2's formation energies haven't been checked against measurements.", "r²SCAN": {"program": "VASP, shifted towards our DFT code", "charge": 2, "energy_eV": 8.24}, "HSE06": {"program": "our DFT code", "charge": 2, "energy_eV": 8.07, "by_charge_with_fermi_level_at_valence_band_top_eV": {"+4": -6.7, "+2": -0.05, "0": 9.19, "−1": 14.06, "−2": 19.5, "−4": 31.8}}, "rev-vdW-DF2": {"program": "VASP, shifted towards our DFT code", "charge": 2, "energy_eV": 8.08}, "agreement": {"on_the_sign": "they agree", "spread_eV": 0.17, "spread_as_percent_of_the_mean_size": 2}}, "explaining_quantities": {"about": "These are for the first supercell, and the charges that came out stable, except those whose energy is only an estimate. Each functional relaxes from the last one's structure, and stops once it's predicted to gain under 8 meV more (16 in r²SCAN, after its first step), so distances may be a few hundredths of an Å off its own minimum, or still the last one's. One k-point can split bonds that should be equal, by as much as 6% for a soft centre in a narrow gap, and so a splitting of that size doesn't show a real distortion. A guest's move off its site may be false too. Orbitals are Kohn–Sham ones at the supercell's one k-point, which misses the band edges, and count from that functional's own valence-band top with no correction for the cell's charge, so they aren't transition levels. The nearest atoms needn't all be bonded.", "host_band_edges_on_r²SCAN's_structure_with_the_mean_potentials_aligned": {"r²SCAN": {"valence_band_top_eV": 0.0, "conduction_band_bottom_eV": 7.15}, "HSE06": {"valence_band_top_eV": -0.88, "conduction_band_bottom_eV": 7.23}}, "host_static_permittivity_in_r²SCAN_principal_values": [9.4, 9.4, 11.4], "r²SCAN": {"moments_and_shares": "within VASP's atomic spheres", "by_charge": {"+4": {"nearest_atoms_Å": {"O": [1.3, 1.3, 1.3, 2.78]}, "largest_move_of_a_host_atom_Å": 1.58, "the_cell's_moment_μB": 0, "highest_filled_orbital": {"eV": -0.21, "percent_on_the_guest": 0}, "lowest_empty_orbital": {"eV": 4.85, "percent_on_the_guest": 52}}, "+2": {"no_atom_moved_in_this_functional": true, "nearest_atoms_Å": {"O": [1.47, 1.47, 1.47], "Al": [1.93]}, "largest_move_of_a_host_atom_Å": 1.12, "the_cell's_moment_μB": 0, "highest_filled_orbital": {"eV": 1.38, "percent_on_the_guest": 34}, "lowest_empty_orbital": {"eV": 7.66, "percent_on_the_guest": 2}}, "0": {"nearest_atoms_Å": {"O": [1.32], "Al": [1.91, 1.97, 2.28]}, "largest_move_of_a_host_atom_Å": 0.89, "the_cell's_moment_μB": 0, "highest_filled_orbital": {"eV": 2.96, "percent_on_the_guest": 35}, "lowest_empty_orbital": {"eV": 4.47, "percent_on_the_guest": 52}}, "-1": {"no_atom_moved_in_this_functional": true, "nearest_atoms_Å": {"O": [1.4], "Al": [1.9, 2.0, 2.04]}, "largest_move_of_a_host_atom_Å": 1.36, "the_cell's_moment_μB": 1, "moment_on_the_guest_μB": 0.28, "highest_filled_orbital": {"eV": 3.18, "percent_on_the_guest": 31}, "lowest_empty_orbital": {"eV": 4.86, "percent_on_the_guest": 35}}, "-2": {"nearest_atoms_Å": {"O": [1.52], "Al": [1.87, 1.95, 1.97]}, "largest_move_of_a_host_atom_Å": 1.55, "the_cell's_moment_μB": 0, "highest_filled_orbital": {"eV": 3.77, "percent_on_the_guest": 32}, "lowest_empty_orbital": {"eV": 8.23, "percent_on_the_guest": 1}}, "-4": {"nearest_atoms_Å": {"Al": [1.86, 1.87, 1.89, 1.91]}, "largest_move_of_a_host_atom_Å": 2.92, "the_cell's_moment_μB": 0, "highest_filled_orbital": {"eV": 3.65, "percent_on_the_guest": 55}, "lowest_empty_orbital": {"eV": 8.23, "percent_on_the_guest": 1}}}}, "HSE06": {"moments_and_shares": "Hirshfeld's and Voronoi's, in our DFT code", "by_charge": {"+4": {"nearest_atoms_Å": {"O": [1.29, 1.29, 1.29, 2.78]}, "largest_move_of_a_host_atom_Å": 1.59, "the_cell's_moment_μB": 0, "highest_filled_orbital": {"eV": -0.23, "percent_on_the_guest": 0}, "lowest_empty_orbital": {"eV": 6.32, "percent_on_the_guest": 47}}, "+2": {"nearest_atoms_Å": {"O": [1.46, 1.46, 1.46], "Al": [1.93]}, "largest_move_of_a_host_atom_Å": 1.11, "the_cell's_moment_μB": 0, "highest_filled_orbital": {"eV": 1.5, "percent_on_the_guest": 37}, "lowest_empty_orbital": {"eV": 8.71, "percent_on_the_guest": 1}}, "0": {"nearest_atoms_Å": {"O": [1.3], "Al": [1.91, 1.97, 2.3]}, "largest_move_of_a_host_atom_Å": 0.87, "the_cell's_moment_μB": 0, "highest_filled_orbital": {"eV": 3.05, "percent_on_the_guest": 40}, "lowest_empty_orbital": {"eV": 5.88, "percent_on_the_guest": 54}}, "-1": {"nearest_atoms_Å": {"O": [1.37], "Al": [1.89, 1.99, 2.06]}, "largest_move_of_a_host_atom_Å": 1.31, "the_cell's_moment_μB": 1, "moment_on_the_guest_μB": 0.4, "highest_filled_orbital": {"eV": 3.35, "percent_on_the_guest": 38}, "lowest_empty_orbital": {"eV": 6.17, "percent_on_the_guest": 42}}, "-2": {"nearest_atoms_Å": {"O": [1.51], "Al": [1.88, 1.95, 1.98]}, "largest_move_of_a_host_atom_Å": 1.54, "the_cell's_moment_μB": 0, "highest_filled_orbital": {"eV": 3.81, "percent_on_the_guest": 40}, "lowest_empty_orbital": {"eV": 9.2, "percent_on_the_guest": 1}}, "-4": {"nearest_atoms_Å": {"Al": [1.86, 1.87, 1.89, 1.91]}, "largest_move_of_a_host_atom_Å": 2.92, "the_cell's_moment_μB": 0, "highest_filled_orbital": {"eV": 3.8, "percent_on_the_guest": 58}, "lowest_empty_orbital": {"eV": 9.19, "percent_on_the_guest": 1}}}}, "DD-RSH-CAM": {"moments_and_shares": "Hirshfeld's and Voronoi's, in our DFT code", "by_charge": {"+4": {"nearest_atoms_Å": {"O": [1.27, 1.27, 1.27, 2.8]}, "largest_move_of_a_host_atom_Å": 1.6, "the_cell's_moment_μB": 0, "highest_filled_orbital": {"eV": -0.26, "percent_on_the_guest": 0}, "lowest_empty_orbital": {"eV": 8.9, "percent_on_the_guest": 46}}, "+2": {"nearest_atoms_Å": {"O": [1.44, 1.44, 1.44], "Al": [1.92]}, "largest_move_of_a_host_atom_Å": 1.09, "the_cell's_moment_μB": 0, "highest_filled_orbital": {"eV": 1.73, "percent_on_the_guest": 38}, "lowest_empty_orbital": {"eV": 10.67, "percent_on_the_guest": 1}}, "0": {"nearest_atoms_Å": {"O": [1.28], "Al": [1.92, 1.97, 2.31]}, "largest_move_of_a_host_atom_Å": 0.84, "the_cell's_moment_μB": 0, "highest_filled_orbital": {"eV": 3.35, "percent_on_the_guest": 42}, "lowest_empty_orbital": {"eV": 8.22, "percent_on_the_guest": 54}}, "-1": {"nearest_atoms_Å": {"O": [1.36], "Al": [1.88, 1.95, 2.04]}, "largest_move_of_a_host_atom_Å": 1.12, "the_cell's_moment_μB": 1, "moment_on_the_guest_μB": 0.45, "highest_filled_orbital": {"eV": 4.06, "percent_on_the_guest": 40}, "lowest_empty_orbital": {"eV": 8.88, "percent_on_the_guest": 44}}, "-2": {"nearest_atoms_Å": {"O": [1.48], "Al": [1.88, 1.95, 1.99]}, "largest_move_of_a_host_atom_Å": 1.53, "the_cell's_moment_μB": 0, "highest_filled_orbital": {"eV": 4.15, "percent_on_the_guest": 43}, "lowest_empty_orbital": {"eV": 11.15, "percent_on_the_guest": 1}}, "-4": {"nearest_atoms_Å": {"Al": [1.87, 1.88, 1.89, 1.92]}, "largest_move_of_a_host_atom_Å": 2.91, "the_cell's_moment_μB": 0, "highest_filled_orbital": {"eV": 4.14, "percent_on_the_guest": 58}, "lowest_empty_orbital": {"eV": 11.13, "percent_on_the_guest": 1}}}}}, "structure": {"host": {"relaxed_in": "r²SCAN", "relaxed_by": "our DFT code", "cell": {"a": 4.759, "c": 12.996}, "sites": [["Al", "12c", 0, 0, 0.1481], ["O", "18e", 0.3064, 0, 0.25]], "starting_structure": "a measured one from the Crystallography Open Database"}, "defect_in_r²SCAN": {"supercell_vectors_Å": [[-4.759, -8.244, 0.0], [-9.519, 0.0, 0.0], [-4.759, -2.748, -8.664]], "the_16_nearest_atoms_from_the_guest_by_charge_Å": {"+4": [["O", -0.65, -1.12, 0.0], ["O", 1.3, 0.0, 0.0], ["O", -0.65, 1.12, 0.0], ["O", 0.92, -1.38, 2.23], ["O", -1.66, 0.11, -2.23], ["O", -1.66, -0.11, 2.23], ["O", 0.74, -1.49, -2.23], ["O", 0.92, 1.38, -2.23], ["O", 0.74, 1.49, 2.23], ["Al", 2.34, -1.41, 0.91], ["Al", 0.05, -2.74, -0.91], ["Al", -2.4, 1.32, -0.91], ["Al", -2.4, -1.32, 0.91], ["Al", 0.05, 2.74, 0.91], ["Al", 2.34, 1.41, -0.91], ["Al", 0.0, 0.0, -2.9]], "+2": [["O", -0.62, -1.18, 0.62], ["O", 1.33, 0.06, 0.62], ["O", -0.71, 1.13, 0.62], ["Al", 0.0, 0.0, -1.93], ["Al", 0.0, 0.0, 2.2], ["O", 0.98, 1.48, -1.74], ["O", -1.77, 0.11, -1.74], ["O", 0.79, -1.59, -1.74], ["Al", 0.03, -2.75, -0.37], ["Al", 2.37, 1.41, -0.37], ["Al", -2.4, 1.35, -0.37], ["Al", 2.38, -1.41, 1.39], ["Al", -2.42, -1.36, 1.39], ["Al", 0.03, 2.77, 1.39], ["O", 0.95, -1.4, 2.73], ["O", 0.74, 1.52, 2.73]], "0": [["O", -1.04, 0.36, -0.72], ["Al", 0.56, -1.42, -1.14], ["Al", 0.44, 1.51, 1.18], ["Al", -2.17, 0.2, 0.66], ["Al", 0.45, 1.59, -1.66], ["O", 1.88, 1.49, -0.28], ["O", 1.43, 0.15, 2.0], ["O", -1.22, -1.08, 1.86], ["O", 2.21, -1.42, -0.28], ["O", 1.16, 0.04, -2.43], ["O", -1.28, 1.43, 1.93], ["O", -0.5, -2.68, -0.29], ["O", -0.3, 2.75, -0.27], ["Al", 2.8, 0.12, 0.59], ["O", -0.99, -1.32, -2.48], ["Al", 0.45, -1.22, 2.74]], "-1": [["O", 0.53, -1.08, -0.71], ["Al", 0.92, 1.41, -0.88], ["Al", -1.46, -0.15, 1.36], ["Al", -1.55, -0.03, -1.33], ["Al", 0.9, -1.62, 0.93], ["O", -2.27, 1.18, 0.02], ["O", -2.25, -1.38, 0.01], ["O", -0.6, 1.31, -2.23], ["O", -0.78, 1.39, 2.2], ["O", 1.62, -0.25, 2.23], ["O", -0.58, -1.54, 2.24], ["O", 2.57, 1.17, 0.01], ["O", 0.13, 2.83, 0.01], ["O", 1.72, 0.15, -2.26], ["O", -0.95, -1.58, -2.27], ["O", 2.66, -1.41, 0.13]], "-2": [["O", 0.54, -1.2, -0.76], ["Al", 0.97, 1.42, -0.75], ["Al", -1.49, 0.06, -1.26], ["Al", -1.43, -0.11, 1.36], ["Al", 0.94, -1.47, 0.93], ["O", -2.27, 1.27, 0.09], ["O", -2.27, -1.35, 0.1], ["O", -0.58, 1.4, -2.18], ["O", -0.75, 1.45, 2.24], ["O", -0.56, -1.47, 2.31], ["O", 1.76, 0.21, -2.18], ["O", 1.67, -0.18, 2.32], ["O", 0.16, 2.88, 0.09], ["O", -1.02, -1.48, -2.27], ["O", 2.63, 1.25, 0.1], ["O", 2.71, -1.32, 0.19]], "-4": [["Al", 0.52, -1.55, -0.88], ["Al", -1.7, -0.14, 0.75], ["Al", 0.6, 1.03, -1.46], ["Al", 0.5, 1.29, 1.31], ["O", -0.17, 2.65, 0.06], ["O", 1.54, -0.17, 2.23], ["O", -1.12, 1.15, 2.23], ["O", 1.17, -0.42, -2.45], ["O", 2.45, 0.71, -1.05], ["Al", 2.71, -0.04, 0.58], ["O", 2.24, -1.73, -0.03], ["O", -1.09, 1.37, -2.24], ["O", -1.09, -1.46, 2.2], ["O", -0.97, -1.61, -2.27], ["O", -0.38, -2.97, -0.03], ["O", -2.74, 1.24, -0.01]]}}}, "notes": {"on all the methods": ["Charges from +4 to −4 were calculated, in a supercell of 80 atoms whose images lie 9.5 Å apart. There, at one mean-value k-point, away from Γ, VASP relaxed 124 defect structures with PBEsol, and then, with r²SCAN, the best at each charge that the defect held. A relaxation stops, often at its first step in the second functional, once it is predicted to gain under 4 meV more in the first or 8 meV in the second (16 after its first step), and that gain is counted. One that runs out of steps may have up to 50 meV left. The size correction (after Kumagai and Oba) uses a static permittivity of 9.4 to 11.4 by axis. Of the structures in PBEsol, 76 began from random places, at charges of +4, +3, +2, +1, 0, −1 and −2. Where PBEsol left other forms near the best there, the lowest few were relaxed in r²SCAN too. Last, eight in PBEsol began from the best structure of a nearby charge, which led to a lower state at a charge of +3. That stage, with its finds carried to nearby charges, lowered the first supercell's own state by 3.16 eV at +4, 1.48 eV at +3, 0.93 eV at +2 and 0.12 eV at +1. After all that, four more structures were supplied, since other runs of ours suggested a lower state or a further stable charge. At −3 and −4 there were two from a separate search of ours for the same defect, in r²SCAN and HSE06, whose moves of the atoms were copied from a wider supercell. At −3 and −4 there were two that we had reached by relaxations, at this charge or others, from a structure that our searches by DFT had found for another guest in this crystal. Each was relaxed in r²SCAN in the first supercell and, if it was sound there, in the larger one, which decides. At −3 and −4 it gave the only state that the defect holds by itself in r²SCAN. This study's search in PBEsol hadn't reached −3 and −4. Each form that we had reached so was also tried in PBEsol at any nearby charge where it seemed promising, and only the best were supplied.", "But for what was supplied, only its likeliest places and some random ones were calculated, so a lower one may have been missed.", "A guest that takes a host atom's site, and leaves that atom between the others, can count as this defect too, but the search often misses such forms. The values aren't compared with those of the two as separate defects, which may cost less.", "At a charge of −2 and −4 it has in effect taken one O's site in the first supercell, so the atom without a site is the host's.", "Only the nearest neighbours are listed, so longer bonds may be left out.", "Every value leaves out spin–orbit coupling, which in r²SCAN hardly changes the host's gap.", "The host was relaxed with its symmetry kept. On a coarser k-mesh that both codes took, VASP's gap with the supercell's PAW files differs from our DFT code's in HSE06 by −0.025 eV (−0.3%), and in DD-RSH-CAM by −0.117 eV (−1.2%). The conduction-band bottom is set by our DFT code's gap, so depths below it from VASP's cells would change by as much against VASP's own.", "DD-RSH-CAM's share of exact exchange comes from the electronic permittivity in r²SCAN, and wasn't made self-consistent. Fitted to the screening in the random-phase approximation on r²SCAN's bands, its inverse range is 1.56 Å⁻¹.", "The search can still miss a lower structure. In 91 settled defects of a random sample, twelve further random starting structures at each charge that they held lowered the least energy at some Fermi level by over 0.1 eV in 11, in r²SCAN's first supercell. The median of those falls was 0.4 eV (17% of the gap), and the largest 1.9 eV. Counting unstable charges too, 27 of 424 states fell by over 0.1 eV. This record's values include no such further random structures.", "At a charge of +1, the search's last stage replaced its earlier state, for a gain of under 0.5 eV. That earlier state could still be the lower in a larger supercell or a hybrid.", "To scale any error here, 0.1 eV is 1.2% of this crystal's gap in HSE06. The tests and other runs of ours that the methods' notes cite mostly used earlier builds of the programs."], "on r²SCAN": ["Aligned by the mean electrostatic potential, HSE06's valence-band top lies 0.88 eV below r²SCAN's, and its conduction-band bottom 0.07 eV above r²SCAN's, whose gap is 7.15 eV with the supercell's settings. Unless it is said below, a deep level stays put while those edges move, so its depth changes by that edge's shift.", "With r²SCAN, VASP also relaxed the states that are stable or nearly so in a larger supercell, of 190 atoms whose images lie 12.7 Å apart, and corrected them likewise. That changed their energies by −0.38 eV at +4, −0.18 eV at +3, −0.17 eV at +2, −0.05 eV at +1, −0.03 eV at 0, −0.09 eV at −1, −0.14 eV at −2, −0.12 eV at −3 and −0.27 eV at −4. The results include those changes, while the structures and the relaxation that follows a capture are the first cell's. Any other charge takes the change of the nearest one that was repeated. Counting from the valence-band top, the first cell alone gave (+4/+2) at 3.18 eV; (+2/0) at 4.49 eV; (0/−1) at 4.94 eV; (−1/−2) at 5.66 eV; (−2/−4) at 6.31 eV. A still larger cell might move (+4/+2) and the formation energy by up to as much again, either way.", "The level (+4/+2) takes more than one electron at once (negative U), and there the charge +3 lies 0.27 eV higher. The level (+2/0) takes more than one electron at once (negative U), and there the charge +1 lies 0.48 eV higher. The level (−2/−4) takes more than one electron at once (negative U), and there the charge −3 lies 0.18 eV higher.", "At a charge of +2, it has 3 O at 1.47 Å, and one Al atom has moved 1.1 Å away from it. At a charge of +4, it has 3 O at 1.30 Å, and 2 Al atoms have moved 1.6 Å away from it. At a charge of 0, it has 1 O at 1.32 Å, and one O atom has moved 0.9 Å away from it. At a charge of −1, with one unpaired electron and 76% of the atoms' spin on one C and one O, it has 1 O at 1.40 Å, and one O atom has moved 1.4 Å away from it. At a charge of −2, it has 1 O at 1.52 Å, and one O atom has moved 1.6 Å away from it.", "At a charge of 0 the defect can capture a hole from the valence-band top, which frees 4.08 eV. The atoms then move, by 5.5 amu^½ Å in mass-weighted distance, and give 1.61 eV to phonons, so the emission peaks at 2.47 eV. Of that relaxation, 0.52 eV is the correction for the cell's size, mostly for the ions' polarisation beyond it. The motion and its forces are only those within the cell. By the forces that set off that motion, the phonons' mean energy is 93 meV. That makes the band 0.91 eV wide at half its height in the cold, and 0.94 eV at 300 K. The two states' parabolas cross 0.95 eV up, which is the classical barrier to capture without light. Any error in HSE06's gap passes into these energies. This capture is at the level (+1/0), 4.08 eV above the valence-band top and 4.03 eV below the conduction-band bottom. That isn't among the levels above, since the state at a charge of +1 misses being stable by 0.48 eV where it comes nearest. In that state, with one unpaired electron and 72% of the atoms' spin on one C, it has 2 O at 1.39 to 1.47 Å. Stiff modes rule the phonons' mean energy, and far softer ones the atoms' motion, so that Huang–Rhys factor can't be trusted. The hole is taken from its band's edge, though by this method it first traps itself in this crystal, by 0.80 eV, which would lower the zero-phonon line by as much. In our tests of an earlier version of this method in GaN, emission peaks were 0.15 to 0.9 eV too low, or 4 to 26% of its gap.", "The study stops at a charge of −4, though the defect may have room for more electrons. So a level may be missing, and the formation energy too high where the Fermi level is high.", "With the Fermi level less than 1.61 eV above the valence-band top, or less than 0.05 eV below the conduction-band bottom, its energy is below zero, so it would form until it had pushed the Fermi level back.", "The size correction reaches 3.5 eV in the first supercell, so the energy at a charge of +4, +3 and −4 is less sure. Its structure at a charge of −4 isn't described here, and may differ by bonds that are broken or made. HSE06 often makes so wide a gap too narrow, by a few tenths of an eV or, in the widest, by over 2 eV, so levels may lie further from one edge or both than is given, and one just inside the true gap may be missed. The edges' error also passes into the formation energies of charged states, and of those with a shallow or localised carrier.", "The chemical potentials rest on energies at 0 K in r²SCAN, by our DFT code, of the elements, the host and any competing phases, each relaxed within its symmetry and searched for lower magnetic states in small cells. Those phases were picked from lists of known and predicted crystals by earlier calculations and learned potentials' estimates, so one may have been missed. Unmeasured cells that seem to be only the host with a little of the guest weren't counted."], "on HSE06": ["Our DFT code then relaxed the perfect cell and twelve of the defect's structures in HSE06, on the same lattice. The perfect cell's atoms hardly moved. The valence-band top and the gap of 8.12 eV are HSE06's by our DFT code for the crystal's own cell, whose atoms were relaxed likewise, but on a k-mesh and with its symmetry kept. That widened the gap by 0.01 eV.", "At each structure's end our DFT code searched for a lower electronic state, with the net spin free. The atoms were held in that search, so it can miss a state that is lower only once they have moved. For the states that count it found none more than 0.03 eV lower.", "At a charge of −1 the defect was also relaxed from the structure and spin that it has in DD-RSH-CAM, which gave no clearly lower state that it holds tightly. Last, this hybrid relaxed the defect straight from each supplied structure. At −3 and −4 that gave the state that counts, whose gain on relaxing is from there.", "With r²SCAN, VASP also relaxed the states that are stable or nearly so in a larger supercell, of 190 atoms whose images lie 12.7 Å apart, and corrected them likewise. That changed their energies by −0.38 eV at +4, −0.18 eV at +3, −0.17 eV at +2, −0.05 eV at +1, −0.03 eV at 0, −0.09 eV at −1, −0.14 eV at −2, −0.12 eV at −3 and −0.27 eV at −4. HSE06 wasn't run in that cell, and its energies at those charges are given the same changes. A still larger cell might move a level by up to as much again, either way. Any other charge takes the change of the nearest one that was repeated.", "As the Fermi level rises through the gap, the defect's charge goes from +4 to +2, then 0, then −1, then −2, then −4. (+4/+2) lies 3.32 eV above the valence-band top and 4.80 eV below the conduction-band bottom. It takes more than one electron at once (negative U), and there the charge +3 lies 0.34 eV higher. (+2/0) lies 4.62 eV above the valence-band top and 3.50 eV below the conduction-band bottom. It takes more than one electron at once (negative U), and there the charge +1 lies 0.59 eV higher. (0/−1) lies 4.87 eV above the valence-band top and 3.25 eV below the conduction-band bottom. (−1/−2) lies 5.43 eV above the valence-band top and 2.69 eV below the conduction-band bottom. (−2/−4) lies 6.15 eV above the valence-band top and 1.97 eV below the conduction-band bottom. It takes more than one electron at once (negative U), and there the charge −3 lies 0.37 eV higher.", "Counting from the valence-band top, the study from r²SCAN's energies, in HSE06's gap of 8.11 eV on r²SCAN's structure, has (+4/+2) at 3.28 eV; (+2/0) at 4.56 eV; (0/−1) at 4.88 eV; (−1/−2) at 5.61 eV; (−2/−4) at 6.24 eV.", "At a charge of +2, it has 3 O at 1.46 Å, and one Al atom has moved 1.1 Å away from it. At a charge of +4, it has 3 O at 1.29 Å, and 2 Al atoms have moved 1.6 Å away from it. At a charge of 0, it has 1 O at 1.30 Å, and one O atom has moved 0.9 Å away from it. At a charge of −1, with one unpaired electron and 66% of the atoms' spin on one C and one O, it has 1 O at 1.37 Å, and one O atom has moved 1.3 Å away from it. At a charge of −2, it has 1 O at 1.51 Å, and one O atom has moved 1.5 Å away from it.", "The defect's own relaxation in HSE06 gained 0.02 eV at +4, 0.05 eV at +3, 0.03 eV at +2, 0.02 eV at +1, 0.02 eV at 0, 0.03 eV at −1, 0.01 eV at −2, 0.01 eV at −3 and 0.01 eV at −4.", "The following capture's numbers are only for information, and aren't settled, since one of its two states isn't counted as stable. At a charge of +4 the defect can capture an electron from the conduction-band bottom, which frees 4.45 eV. The atoms then move, by 1.7 amu^½ Å in mass-weighted distance, and give 2.10 eV to phonons, so the emission peaks at 2.35 eV. Of that relaxation, 0.67 eV is the correction for the cell's size, mostly for the ions' polarisation beyond it. The motion and its forces are only those within the cell. By the forces that set off that motion, the phonons' mean energy is 97 meV, and so the Huang–Rhys factor is 22. That makes the band 1.07 eV wide at half its height in the cold, and 1.09 eV at 300 K. The two states' parabolas cross 0.66 eV up, which is the classical barrier to capture without light. Any error in HSE06's gap passes into these energies. This capture is at the level (+4/+3), 3.67 eV above the valence-band top and 4.45 eV below the conduction-band bottom. That isn't among the levels above, since the state at a charge of +3 misses being stable by 0.34 eV where it comes nearest. In that state, with one unpaired electron and 46% of the atoms' spin on one C, it has 3 O at 1.37 Å, and 2 Al atoms have moved 1.4 to 1.5 Å away from it.", "The study stops at a charge of −4, though the defect may have room for more electrons. So a level may be missing where the Fermi level is high.", "HSE06 often makes so wide a gap too narrow, by a few tenths of an eV or, in the widest, by over 2 eV, so levels may lie further from one edge or both than is given, and one just inside the true gap may be missed."], "on DD-RSH-CAM": ["Our DFT code then relaxed the perfect cell and twelve of the defect's structures in DD-RSH-CAM, on the same lattice. The perfect cell's atoms hardly moved. The valence-band top and the gap of 9.99 eV are DD-RSH-CAM's by our DFT code for the crystal's own cell, whose atoms were relaxed likewise, but on a k-mesh and with its symmetry kept. That widened the gap by 0.01 eV. DD-RSH-CAM's share of exact exchange falls from 100% at short range to 32% at long range, which is the inverse of the crystal's electronic permittivity, and is half way between at 0.3 Å.", "At each structure's end our DFT code searched for a lower electronic state, with the net spin free. The atoms were held in that search, so it can miss a state that is lower only once they have moved. For the states that count it found none more than 0.03 eV lower.", "At a charge of −1 the defect was also relaxed from the structure and spin that it has in HSE06, which gave no clearly lower state that it holds tightly. Last, this hybrid relaxed the defect straight from each supplied structure. At −3 and −4 that gave the state that counts, whose gain on relaxing is from there.", "With r²SCAN, VASP also relaxed the states that are stable or nearly so in a larger supercell, of 190 atoms whose images lie 12.7 Å apart, and corrected them likewise. That changed their energies by −0.38 eV at +4, −0.18 eV at +3, −0.17 eV at +2, −0.05 eV at +1, −0.03 eV at 0, −0.09 eV at −1, −0.14 eV at −2, −0.12 eV at −3 and −0.27 eV at −4. DD-RSH-CAM wasn't run in that cell, and its energies at those charges are given the same changes. A still larger cell might move a level by up to as much again, either way. Any other charge takes the change of the nearest one that was repeated.", "As the Fermi level rises through the gap, the defect's charge goes from +4 to +2, then 0, then −1, then −2, then −4. (+4/+2) lies 4.68 eV above the valence-band top and 5.31 eV below the conduction-band bottom. It takes more than one electron at once (negative U), and there the charge +3 lies 0.39 eV higher. (+2/0) lies 5.98 eV above the valence-band top and 4.01 eV below the conduction-band bottom. It takes more than one electron at once (negative U), and there the charge +1 lies 0.48 eV higher. (0/−1) lies 6.21 eV above the valence-band top and 3.78 eV below the conduction-band bottom. (−1/−2) lies 6.78 eV above the valence-band top and 3.21 eV below the conduction-band bottom. (−2/−4) lies 7.42 eV above the valence-band top and 2.57 eV below the conduction-band bottom. It takes more than one electron at once (negative U), and there the charge −3 lies 0.35 eV higher.", "Counting from the valence-band top, the study from r²SCAN's energies, in HSE06's gap of 8.1 eV, has (+4/+2) at 3.28 eV; (+2/0) at 4.56 eV; (0/−1) at 4.88 eV; (−1/−2) at 5.61 eV; (−2/−4) at 6.24 eV. That puts (+4/+2) 4.83 eV, (+2/0) 3.55 eV, (0/−1) 3.23 eV, (−1/−2) 2.50 eV and (−2/−4) 1.87 eV below HSE06's conduction-band bottom.", "At a charge of +2, it has 3 O at 1.44 Å, and one Al atom has moved 1.1 Å away from it. At a charge of +4, it has 3 O at 1.27 Å, and 2 Al atoms have moved 1.6 Å away from it. At a charge of 0, it has 1 O at 1.28 Å, and one O atom has moved 0.8 Å away from it. At a charge of −1, with one unpaired electron and 68% of the atoms' spin on one C and one O, it has 1 O at 1.36 Å, and one O atom has moved 1.1 Å away from it. At a charge of −2, it has 1 O at 1.48 Å, and one O atom has moved 1.5 Å away from it.", "The defect's own relaxation in DD-RSH-CAM gained 0.07 eV at +4, 0.08 eV at +3, 0.07 eV at +2, 0.07 eV at +1, 0.06 eV at 0, 0.15 eV at −1, 0.06 eV at −2, 0.06 eV at −3 and 0.08 eV at −4.", "The following capture's numbers are only for information, and aren't settled, since one of its two states isn't counted as stable. At a charge of +3 the defect can capture a hole from the valence-band top, which frees 5.07 eV. The atoms then move, by 1.7 amu^½ Å in mass-weighted distance, and give 2.59 eV to phonons, so the emission peaks at 2.48 eV. Of that relaxation, 0.35 eV is the correction for the cell's size, mostly for the ions' polarisation beyond it. The motion and its forces are only those within the cell. By the forces that set off that motion, the phonons' mean energy is 106 meV, and so the Huang–Rhys factor is 24. That makes the band 1.23 eV wide at half its height in the cold, and 1.25 eV at 300 K. The two states' parabolas cross 0.60 eV up, which is the classical barrier to capture without light. Any error in DD-RSH-CAM's gap passes into these energies. This capture is at the level (+4/+3), 5.07 eV above the valence-band top and 4.92 eV below the conduction-band bottom. That isn't among the levels above, since the state at a charge of +3 misses being stable by 0.39 eV where it comes nearest. In that state, with one unpaired electron and 49% of the atoms' spin on one C, it has 3 O at 1.36 Å, and 2 Al atoms have moved 1.4 to 1.5 Å away from it.", "The study stops at a charge of −4, though the defect may have room for more electrons. So a level may be missing where the Fermi level is high.", "In our tests on oxides of Zn, Cd or main-group metals, DD-RSH-CAM's gap was usually wider than the measured one, in nine of them by 0.7 eV on average. So this gap may be too wide, and levels may lie nearer one edge or both than is given."]}, "run_times": ["HSE06 single point, with a search for lower states, in our DFT code, 2 runs (80 to 81 atoms): 145 to 476 s each on 8 vCPUs (AMD EPYC, Intel Xeon).", "HSE06 relaxation, with a search for lower states, in our DFT code, 7 runs (80 to 81 atoms): 13 to 29 s each on one H200.", "HSE06 band edges of the host in our DFT code (10 atoms): 10 s on 16 vCPUs (AMD EPYC).", "HSE06 relaxation of the host's own cell in our DFT code (10 atoms): 27 s on 8 vCPUs (Intel Xeon).", "HSE06 band edges of the host in our DFT code (10 atoms): 23 s on 8 vCPUs (AMD EPYC).", "HSE06 relaxation, with a search for lower states, in our DFT code, 2 runs (81 atoms): 600 to 1,370 s each on 8 vCPUs (Intel Xeon).", "HSE06 relaxation, with a search for lower states, in our DFT code, 5 runs (81 atoms): 12 to 35 s each on one H100.", "DD-RSH-CAM single point, with a search for lower states, in our DFT code, 2 runs (80 to 81 atoms): 190 to 225 s each on 8 vCPUs (AMD EPYC, Intel Xeon).", "DD-RSH-CAM relaxation, with a search for lower states, in our DFT code, 8 runs (80 to 81 atoms): 11 to 47 s each on one H200.", "DD-RSH-CAM band edges of the host in our DFT code (10 atoms): 16 s on 16 vCPUs (AMD EPYC).", "DD-RSH-CAM relaxation of the host's own cell in our DFT code (10 atoms): 128 s on 8 vCPUs (Intel Xeon).", "DD-RSH-CAM band edges of the host in our DFT code (10 atoms): 110 s on 8 vCPUs (Intel Xeon).", "DD-RSH-CAM relaxation, with a search for lower states, in our DFT code (81 atoms): 381 s on 8 vCPUs (AMD EPYC).", "DD-RSH-CAM relaxation, with a search for lower states, in our DFT code, 4 runs (81 atoms): 20 to 32 s each on one H100.", "HSE06 single point of a reference in our DFT code (4 atoms): 24 s on 8 vCPUs (AMD EPYC).", "r²SCAN single point, with a search for lower states, in our DFT code, 7 runs (80 to 81 atoms): 41 to 103 s each on 8 vCPUs (AMD EPYC, AMD EPYC 9755, Intel Xeon).", "r²SCAN single point of a reference in our DFT code (4 atoms): 4 s on 8 vCPUs (AMD EPYC).", "G₀W₀ of the host in our DFT code (10 atoms): 29 s on 16 vCPUs (Intel Xeon).", "G₀W₀ of a doped supercell in our DFT code, 4 runs (81 atoms): 44 to 72 s each on 16 vCPUs (Intel Xeon)."]}